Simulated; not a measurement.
{"formula": "Hg5TeS4", "space_group": "P3m1", "property": "Bader charges", "method": {"name": "r²SCAN+rVV10, with Bader's analysis of the density", "program": "our DFT code", "known_error": "In our tests on over 100 crystals, our DFT code's and VASP's mean charges of an element differed by 0.01 e in the median, and by about 0.3 e at most, in perchlorates, where our DFT code's match a calculation with all the electrons."}, "notes": ["Sites are numbered by element in the order of the structure's list, and are given only where an element's atoms differ by 0.05 e or more.", "A Bader charge is not an oxidation state: in a salt it's usually smaller, and in an alloy it also counts how the atoms share the space.", "Our own script averages the atoms' charges, and gives any maximum of the density on a bond between two like atoms of a non-metal or metalloid to those atoms.", "Electrons between the atoms, as in an electride, count as an atom's unless the density has a maximum there.", "The values leave out spin–orbit coupling."], "caution": "The crystal's structure or ground state is in some doubt; see the notes after the results.", "values": {"mean_charges_e": {"Hg": 0.51, "Te": -0.16, "S": -0.59}, "charges_of_unlike_sites_e": {"Hg1": 0.59, "Hg2": 0.6, "Hg3": 0.6, "Hg4": 0.51, "Hg5": 0.5, "Hg6": 0.6, "Hg7": 0.6, "Hg8": 0.6, "Hg9": 0.25, "Hg10": 0.26}, "mean_basin_volumes_Å3": {"Hg": 26.1, "Te": 35.8, "S": 26.7}}, "structure": {"cell": {"a": 4.249, "c": 34.92}, "sites": [["Hg", "1a", 0, 0, 0], ["Hg", "1a", 0, 0, 0.1915], ["Hg", "1a", 0, 0, 0.3826], ["Hg", "1a", 0, 0, 0.5746], ["Hg", "1a", 0, 0, 0.7882], ["Hg", "1b", "1/3", "2/3", 0.0958], ["Hg", "1b", "1/3", "2/3", 0.2871], ["Hg", "1b", "1/3", "2/3", 0.4782], ["Hg", "1b", "1/3", "2/3", 0.6926], ["Hg", "1b", "1/3", "2/3", 0.9052], ["Te", "1a", 0, 0, 0.6558], ["Te", "1a", 0, 0, 0.8685], ["S", "1a", 0, 0, 0.0732], ["S", "1a", 0, 0, 0.2651], ["S", "1a", 0, 0, 0.4566], ["S", "1b", "1/3", "2/3", 0.1692], ["S", "1b", "1/3", "2/3", 0.3609], ["S", "1b", "1/3", "2/3", 0.5523], ["S", "1b", "1/3", "2/3", 0.7646], ["S", "1b", "1/3", "2/3", 0.9771]], "relaxed_in": "r²SCAN+rVV10", "starting_structure": "a calculated one from the Alexandria database"}, "ground_state": {"method": "r²SCAN+rVV10", "program": "our DFT code", "energy_above_hull_meV_per_atom": 63, "magnetic_order": "none"}, "notes_on_the_results": {"notes": ["The remaining notes are on the crystal's structure and ground state.", "The ground state's bands, in r²SCAN+rVV10, touch or overlap only slightly, and that functional can close a real gap."]}, "run_times": {"this_property": ["Our DFT code, r²SCAN+rVV10 single point with Bader charges (20 atoms, 225 k-points): 48 s on 16 vCPUs (AMD EPYC)."]}}